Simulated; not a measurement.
{"formula": "Ca2Pt4Sn3Bi", "space_group": "P-4m2", "property": "orbital make-up of the electronic states", "method": {"name": "r²SCAN, with Löwdin's projections of the states", "program": "our DFT code", "known_error": "In our tests on 61 crystals, our DFT code and VASP agreed within 0.05 eV on a centre and 1 point on a share nine times in ten, but another choice of orbitals often changes a share by 10 to 60% of itself, and typically moves a centre by 0.1 eV, or by 0.3 for an early metal's d and 0.7 for a metal's p."}, "notes": ["Our DFT code projects the states on free atoms' orbitals, made orthogonal by Löwdin's method, and our own script averages over energy, so counts and shares are approximate.", "A shell's centre is the mean energy of the middle 80% of its filled states, over all its element's atoms, and its marks are the means around their 10% and 90% points. Its count includes its share of the bonds, so a formally empty shell has one too.", "Energies are from the Fermi level, and states are counted down to −12 eV, or −17 for Sn 5s, Sn 5p, Bi 6s and Bi 6p. A shell may have gaps between its marks, so its centre is a mean and needn't be a level. Weight in a distant band can pull a mark far out, and the centre too.", "Densities of states are of both spins, and are converged to about 5%, except beside narrow peaks and in dips. Those at the Fermi level are averaged over about 0.1 eV, so beside a steep edge they take in its tail.", "The rest of the states lies in shells that aren't named, such as most elements' outer s, or in no orbital, as between the atoms. Most metals' empty p shells aren't projected on, so their neighbours' counts and shares take in part of that weight.", "The empty d shell of Ca is projected on for the shares, and not for the counts.", "The d shell of Ca is wide enough to take in part of the neighbours' states, so its weight at the Fermi level can be too high.", "These states are calculated without spin–orbit coupling, which would split Bi 6p, Pt 5d and Sn 5p."], "values": {"filled_shells": {"Pt 5d": {"electrons_per_atom": 9.2, "centre_eV": -3.46, "lower_mark_eV": -5.0, "upper_mark_eV": -1.8}, "Sn 5s": {"electrons_per_atom": 1.5, "centre_eV": -7.85, "lower_mark_eV": -9.6, "upper_mark_eV": -2.0}, "Sn 5p": {"electrons_per_atom": 2.9, "centre_eV": -3.49, "lower_mark_eV": -6.0, "upper_mark_eV": -0.5}, "Bi 6s": {"electrons_per_atom": 1.8, "centre_eV": -11.45, "lower_mark_eV": -12.7, "upper_mark_eV": -3.9}, "Bi 6p": {"electrons_per_atom": 3.4, "centre_eV": -3.85, "lower_mark_eV": -7.2, "upper_mark_eV": -0.7}}, "states_at_the_fermi_level_per_eV_per_atom": 0.43, "mean_states_per_eV_per_atom_in_ranges_from_the_fermi_level": {"−1.5 to 0 eV": 0.47, "−0.3 to 0 eV": 0.42, "0 to 0.3 eV": 0.49, "0 to 1.5 eV": 0.38}, "shares_at_the_fermi_level_percent": {"Sn 5p": 35, "Pt 5d": 26, "Ca 3d": 15, "Bi 6p": 7, "Sn 5s": 5, "Bi 6s": 2, "the rest": 11}, "states_at_the_fermi_level_per_eV_per_atom_of_its_element": {"Ca 3d": 0.32, "Pt 5d": 0.29, "Sn 5s": 0.074, "Sn 5p": 0.5, "Bi 6s": 0.079, "Bi 6p": 0.28}}, "structure": {"cell": {"a": 4.661, "c": 10.651}, "sites": [["Ca", "2g", 0, 0.5, 0.2323], ["Pt", "1a", 0, 0, 0], ["Pt", "1b", 0.5, 0.5, 0], ["Pt", "2g", 0, 0.5, 0.6363], ["Sn", "1c", 0.5, 0.5, 0.5], ["Sn", "2g", 0, 0.5, 0.8792], ["Bi", "1d", 0, 0, 0.5]], "relaxed_in": "r²SCAN", "starting_structure": "a calculated one from the Alexandria database"}, "ground_state": {"method": "r²SCAN", "program": "our DFT code", "energy_above_hull_meV_per_atom": 97, "magnetic_order": "none"}, "notes_on_the_results": {"notes": ["Within 1.5 eV of the Fermi level the density of states, per eV and atom and averaged over about 0.1 eV, is highest (0.60) at −0.95 eV. Within 1.5 eV of the Fermi level it is lowest (0.28) at +1.25 eV."]}, "run_times": {"this_property": ["Our DFT code, r²SCAN single point with density of states, 2 runs (10 atoms, 256 k-points, 1,372-point k-mesh for the density of states): 32 to 49 s each on 16 vCPUs.", "Of these, the runs added for the analysis of the shells (methods run: r²SCAN) used 8.5 vCPU-minutes.", "Of these, the runs added for the analysis of the Fermi level (methods run: r²SCAN) used 13 vCPU-minutes.", "A calculation may also rest on runs that weren't added for it."]}}